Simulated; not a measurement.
{"formula": "Gd2H2Br3Cl", "space_group": "P3m1", "property": "magnetic ordering temperature, exchange couplings and magnons", "method": {"name": "r²SCAN+rVV10 fit to collinear orders' energies, with a classical Monte Carlo", "program": "The DFT code and UppASD 6.0.2", "known_error": "Our tests had too few crystals with such spins to give its error."}, "notes": ["These values belong to the calculated collinear order, which may well not be the real one, and another order would have others.", "The couplings are from the energies of collinear orders, with the relaxed crystal held. 16 runs were made, in cells of up to 32 atoms. The k-meshes have 12 to 72 points.", "The model leaves out anisotropy, which can hold a collinear order against a small gain.", "The Curie–Weiss temperature is much rougher than an ordering temperature, and can have the wrong sign where couplings compete.", "A coupling's neighbours are the number of such pairs that an atom of its first site has, on average.", "With the same couplings, quantum spins S would have mean-field and Curie–Weiss temperatures (S + 1)/S times as large as these classical ones.", "The model leaves out the spins' dipolar energy, which matters where they order at a few kelvin.", "An element's sites are numbered as they come in the structure.", "The remaining notes are on the crystal's structure and ground state.", "The gap of a halide in r²SCAN+rVV10 is typically 25 to 35% too narrow, by our tests.", "r²SCAN+rVV10 can choose the wrong magnetic order, or give one to a crystal that really has none."], "caution": "Some of these results are doubtful; see the notes after them.", "values": {"neel_temperature_K": null, "mean_field_temperature_K": null, "curie_weiss_temperature_K": -18, "model_keeps_the_order": false, "magnon_bandwidth_meV": null, "mean_spins_with_what_they_induce_μB": {"Gd1": 7.0, "Gd2": 7.0}, "chief_couplings": [{"pair": "Gd1–Gd1", "distance_Å": 3.84, "neighbours": 6, "spins": "67% opposed", "J_meV": -0.77}, {"pair": "Gd2–Gd2", "distance_Å": 3.84, "neighbours": 6, "spins": "67% opposed", "J_meV": -0.85}, {"pair": "Gd2–Gd2", "distance_Å": 6.66, "neighbours": 6, "spins": "67% opposed", "J_meV": 0.03}]}, "structure": {"cell": {"a": 3.843, "c": 13.713}, "sites": [["Gd", "1a", 0, 0, 0], ["Gd", "1a", 0, 0, 0.4882], ["H", "1b", "1/3", "2/3", 0.4896], ["H", "1c", "2/3", "1/3", -0.0001], ["Br", "1b", "1/3", "2/3", 0.1403], ["Br", "1b", "1/3", "2/3", 0.8596], ["Br", "1c", "2/3", "1/3", 0.6292], ["Cl", "1c", "2/3", "1/3", 0.3622]], "relaxed_in": "r²SCAN+rVV10", "starting_structure": "a calculated one from the Open Quantum Materials Database"}, "ground_state": {"method": "r²SCAN+rVV10", "program": "dft", "energy_above_hull_meV_per_atom": 0, "magnetic_order": "antiferromagnetic"}, "notes_on_the_results": {"notes": ["They are fitted to E = −Σ J e·e over pairs of unit vectors, so a positive J favours parallel spins. There are 7 couplings, out to 7.7 Å, which take in those of longer bonds. Of the couplings, 4 are too small to tell from none, and taken as none. The fit has no separate term for one bond within that reach, at 7.69 Å, so its coupling is either missing or taken in by others. The fit misses the energies by 0.02 meV per spin, where those energies span 3.2 meV per spin.", "All of one atom's couplings add up to: Gd1 +1.55, Gd2 +1.64 meV. In such a sum each counts as positive where it favours this order. In the model, parallel spins lie 3.2 meV per spin above this order, with the structure held.", "Cooled in UppASD, the model ends in a spiral or canted state, 0.46 meV per spin below this order. That gain is 36.6% of the cooled state's energy. In that state the Gd2–Gd2 pairs at 3.84 Å that are parallel in this order have a mean cosine of −0.50, and the Gd1–Gd1 pairs at 3.84 Å that are parallel in this order have a mean cosine of −0.50.", "In a classical Monte Carlo (UppASD) the cooled state orders at 3.0 K, against 10 K in mean field. Since that state isn't the collinear order that was calculated, neither of its temperatures is given as a value. In one direction its order has next to no stiffness, since its layers or chains are hardly coupled or since couplings cancel, and a lone layer or chain of such spins never quite orders. So the Monte Carlo's figure is only an estimate: the temperature at which the order spreads across the finite sample that was simulated, or across one of its layers. Whether and where the real crystal orders would depend on its anisotropy and on quantum fluctuations, which are left out."]}, "run_times": {"this_property": ["r²SCAN+rVV10 single point, 6 runs (spin-polarised): from 16 s (8 atoms, 72 k-points) to 42 s (16 atoms, 24 k-points) on 4 vCPUs (Intel Xeon), summing to 3.0 min.", "r²SCAN+rVV10 single point, 10 runs (32 atoms, spin-polarised): from 10 s (12 k-points) to 37 s (18 k-points) on 16 vCPUs, summing to 3.5 min.", "UppASD, classical Heisenberg Monte Carlo temperature scan with the model's ground state (4 spins and 18 couplings per cell, supercells of some thousands of spins): 46 s on 16 vCPUs (AMD EPYC).", "Together these used 80 vCPU-minutes."]}}